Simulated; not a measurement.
{"film": "amorphous In–Ga–Zn oxide (In:Ga:Zn = 3:1:2)", "defect": "one H in an oxygen vacancy", "method": "Plane-wave PAW DFT in VASP 6.6.1, with the potentials In_d, Ga_d_GW, Zn, O and H, at 450 eV, in a periodic amorphous cell of about 72 metal atoms, made self-consistent at the one k-point (¼, ¼, ¼). Each run begins with a rough one in PBEsol, which in a charged cell gives a BRMIX warning, as it starts from neutral atoms. Every run is a single point at a structure that r²SCAN relaxed in our DFT code, in a cell that a learned potential had quenched. A defect's structure is a minimum from a search about one site. It needn't be the lowest there, nor its charge the stable one. The cell has one defect for about 100 O, and a uniform background cancels any charge. Its O are matched to the perfect film's by the least movement, which also names any vacant site, and a distance from the defect is from the nearest of that site and its H. r²SCAN and LAK are meta-GGAs, and HSE06 is a screened hybrid. A quadrupole coupling, as NMR sees it, is C_Q = eQV_zz/h, where V_zz is the largest principal value in size of the electric field gradient at the nucleus, with the atoms at rest and no spin. η is that tensor's asymmetry, from 0 to 1, and near 1 the sign of C_Q means little. Q is 2.85783 for ²H, −25.58 for ¹⁷O, 772 for ¹¹⁵In, 107 for ⁷¹Ga and 122 for ⁶⁷Zn, in mb (Pyykkö, Mol. Phys. 116, 1328, 2018), the last good to 8%. The cores are frozen, so their polarisation is left out. The atoms described are any H, any hydroxyl's O, the nearest metal to any H on metal and, where electrons are trapped, the nearby metal or pair of metals whose spheres gain most s electrons in r²SCAN. Beside an H, those must also match the metals that hold the electrons in our DFT code. If that leaves no O or no metal, the most changed one is added, which is that within 4 Å whose 1s level the defect moves most, up or down. In, Ga and Zn count as bonded to O within 2.65, 2.35 and 2.5 Å, and to H within 2.45, 2.2 and 2.25, and H to O within 1.3.", "film's_making": "The film is modelled by 7 cubic, periodic and stoichiometric cells of 168 atoms, with no surface and no hydrogen of their own. A learned potential cooled each from a melt, at 10 K/ps from 1,900 to 700 K, at no pressure. 1 more of this film's cells was dropped for beginning to crystallise. r²SCAN relaxed the cells to zero pressure, though a cube keeps a shear stress of about 1 GPa, and aged them: it put a vacancy (neutral, and +2) or a proton at each O, or a hydride beside each metal atom, relaxed, undid that and relaxed again, and kept any form that was over 0.04 eV lower with no O–O or metal–metal bond. A wider search can still find lower ones. A sputtered or ALD film isn't made so, and its structure may differ.", "known_errors": "Against PySCF's r²SCAN with all electrons in 11 small molecules, the gradients at In, Ga and Zn were on average 10 to 12% too small with the usual potentials, and 2 to 4% with semicore ones, which free the next s and p shells. With either they were about 4% too small at O, and 3% too large at H. In four cells of amorphous InGaZnO₄, semicore potentials raised In's by 10%, Ga's by 9% and Zn's by 4%. No value here is corrected for that. In five defects' cells with the usual potentials, a cutoff of 600 eV or four k-points moved an element's in r²SCAN by under 1% on average. No larger cell was tried, and no second code has repeated a film.", "lab_check": "Against seven measured couplings of Zn, Ga and O in crystalline oxides and hydroxides, r²SCAN's median miss was 20%, which misses our bar of 15%, LAK's 20% and HSE06's 18%. r²SCAN's were 20 to 26% too small at three Ga, 43% at the one Zn, and up to 17% too large at three O. With semicore potentials, which we tried afterwards, its median miss was 18%. We found none at In or H, or in a film.", "series": "Quadrupole couplings: single H atoms in oxygen vacancies in amorphous In–Ga–Zn oxide (In:Ga:Zn = 3:1:2)", "cell": {"name": "cell 5, site 82", "atoms_with_no_defect": "In36 Ga12 Zn24 O96", "side_Å": 13.01, "film's_density_g/cm³": 6.19}, "charge": "+1", "hydrogen_is": "H on metal", "metals_about_the_vacant_site_in_the_perfect_film": "In3", "atoms_within_4_Å_of_the_defect_or_described_below,_by_their_numbers_in_this_cell,_xyz_in_Å": "the vacant site: 0.54 0.12 -0.21; H 167: 0.00 0.00 0.00; In 13: -0.87 -0.40 -1.51; In 25: 1.63 1.56 1.18; In 1: 2.58 -0.89 -1.29; O 133: 0.98 -0.73 -2.62; O 112: 1.10 2.65 -0.46; O 125: 3.18 0.41 0.32; O 93: 1.44 -0.15 2.45; O 86: -2.90 -0.56 -0.54; Zn 54: -2.88 0.68 0.89; O 127: -1.88 0.05 2.58; O 121: -0.68 -2.78 -1.58; O 109: -1.18 1.36 -2.76; O 118: -0.25 -2.83 1.71; In 30: -0.29 -1.24 3.09; O 124: 2.88 1.47 -2.35; O 81: 0.20 2.69 2.28; O 78: -2.28 2.53 0.97; O 144: 3.20 -2.31 0.14; Ga 42: -0.37 -3.69 0.02; In 23: -0.42 3.66 0.47; In 0: 3.36 -1.05 1.91; Zn 51: -1.49 1.98 2.83; Zn 50: 0.80 -2.75 -2.92; O 150: -2.22 -0.97 -3.16", "about_this_form": ["A wider search in r²SCAN has since found a lower form at this site and charge."], "nuclei": [{"nucleus": "²H of atom 167", "is": "an H on metal", "neighbours_(and_how_many_O_each_metal_has)": "In at 1.79 Å (5 O); nearest O at 2.85 and 2.90 Å", "C_Q_MHz": {"r²SCAN": 0.052, "LAK": 0.054, "HSE06": 0.053}, "η": {"r²SCAN": 0.07, "LAK": 0.08, "HSE06": 0.08}}, {"nucleus": "¹⁷O of atom 112", "is": "the most changed O within 4 Å", "neighbours_(and_how_many_O_each_metal_has)": "Zn at 1.95 Å (5 O), In at 2.05 Å (5 O), In at 2.05 Å (5 O)", "from_the_defect_Å": 2.61, "in_the_perfect_film": "Zn at 1.95 Å (4 O), In at 2.06 Å (4 O), In at 2.17 Å (6 O), In at 2.31 Å (5 O)", "moved_from_there_Å": 0.85, "in_the_perfect_film_in_r²SCAN": {"C_Q_MHz": 2.26, "η": 0.64}, "C_Q_MHz": {"r²SCAN": 4.24, "LAK": 3.87, "HSE06": 4.51}, "η": {"r²SCAN": 0.13, "LAK": 0.14, "HSE06": 0.11}}, {"nucleus": "¹¹⁵In of atom 13", "is": "the nearest metal to an H on metal", "neighbours": "O at 2.18, 2.19, 2.20, 2.26 and 2.38 Å; H at 1.79 Å; nearest metal Zn at 3.04 Å", "from_the_defect_Å": 1.79, "in_the_perfect_film": "O at 2.07, 2.19, 2.22, 2.23, 2.25 and 2.25 Å; nearest metal Zn at 3.05 Å", "moved_from_there_Å": 0.14, "in_the_perfect_film_in_r²SCAN": {"C_Q_MHz": -203, "η": 0.19}, "C_Q_MHz": {"r²SCAN": -291, "LAK": -288, "HSE06": -304}, "η": {"r²SCAN": 0.57, "LAK": 0.56, "HSE06": 0.56}}], "other_atoms_within_4_Å": {"columns": "the atom (and its neighbours), its distance from the defect in Å, C_Q in MHz in the perfect film in r²SCAN, the same here in r²SCAN, LAK and HSE06, and η here in r²SCAN", "rows": ["In 25 (5 O, was 6 O) 2.29 -106 232 232 244 0.43", "In 1 (6 O) 2.52 -183 -247 -245 -264 0.38", "O 133 (In3Zn) 2.59 1.96 -2.36 -2.26 -2.49 0.77", "O 125 (In3Zn) 2.71 1.13 -1.91 -1.85 -1.95 0.60", "O 93 (In3Zn) 2.83 2.27 -2.52 -2.36 -2.66 0.54", "O 86 (InZn3) 3.01 1.75 -1.79 -1.73 -1.83 0.91", "Zn 54 (4 O) 3.09 -27.6 22.4 22.8 -23.0 0.97", "O 127 (In2Zn2) 3.19 2.34 2.77 2.46 3.00 0.55", "O 121 (In2GaZn, was InGaZn) 3.27 -3.48 -3.46 -3.29 -3.56 0.70", "O 109 (InGaZn) 3.30 -3.50 4.67 4.38 4.85 0.56", "O 118 (InGaZn) 3.32 -4.24 -4.92 -4.58 -5.19 0.48", "In 30 (5 O) 3.35 176 156 152 166 0.41", "O 124 (In2GaZn) 3.45 -3.46 -4.06 -3.92 -4.21 0.85", "O 81 (In2Zn2) 3.53 -1.80 0.56 0.49 0.65 0.77", "O 78 (In2Zn2) 3.54 2.65 3.53 3.25 3.71 0.80", "O 144 (In3Ga) 3.62 3.68 2.98 2.63 3.27 0.49", "Ga 42 (4 O) 3.71 15.2 11.5 11.5 11.9 0.48", "In 23 (5 O, was 4 O) 3.71 239 112 110 117 0.91", "In 0 (6 O) 3.72 -229 -234 -231 -246 0.34", "Zn 51 (4 O) 3.76 15.9 26.1 26.5 26.4 0.17", "Zn 50 (4 O) 3.95 16.8 20.9 21.4 21.3 0.59", "O 150 (In2Zn2) 3.98 -2.74 -2.76 -2.57 -2.89 0.28"]}, "run_times": ["r²SCAN ground state, with core levels and field gradients, in VASP, 2 runs (168 atoms): 627 to 907 s each on 16 vCPUs (AMD EPYC, Intel Xeon).", "LAK ground state, with core levels and field gradients, in VASP (168 atoms): 1,309 s on 16 vCPUs (AMD EPYC).", "HSE06 ground state, with core levels and field gradients, in VASP (168 atoms): 3,032 s on 16 vCPUs (AMD EPYC)."]}